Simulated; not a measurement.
{"material": "amorphous Si₀.₇Zr₀.₃O₂ on monolayer MoS₂", "family": "amorphous insulators on monolayer channels", "design": {"channel": "MoS2", "host": "Si", "guest": "Zr", "share": 0.3, "nitrogen": 0}, "what": "one periodic stack of amorphous Si₀.₇Zr₀.₃O₂ and monolayer MoS₂, with two interfaces", "formula": "Mo12Zr12H8O84S24Si28", "method": "A stack is periodic, with one perfect trigonal prismatic sheet of 12 formula units between the two faces of a film of the insulator. The film was melted and quenched alone by the learned potential PET-MAD, with every mass set to 25 u, and four hydrogens on each face, which extra anions balance (two H₂O in an oxide). Restraints kept it within 21 Å, the anions apart, and each hydrogen on an anion near its face. That potential, with D3's dispersion, laid the sheet on the film and set the stack's height. Then r²SCAN+rVV10 relaxed its atoms for up to about eight steps at Γ, and r²SCAN at one other k-point lined up the sheet and the film's middle by the potentials at their atoms. The insulator's edges are medians over 6 cells of the glass alone, which PET-MAD quenched and r²SCAN relaxed. They are from PBE0 with 1/ε∞ of exact exchange, in one snapshot of PET-MAD's zero-point and 300 K vibrations. The sheet is cut from the 2H crystal, as r²SCAN+rVV10 relaxes that. Its edges are the free sheet's in HSE06, each moved as spin–orbit coupling moves r²SCAN's. The code is our DFT code, but for the crystal, the spin–orbit shifts and the glass's ε∞, which are VASP's.", "check_against_measurements": {"summary": "This method failed its check, against 20 barriers for holes by photoemission on MoS₂ and WS₂ of one or more layers. A change of insulator was 1.31 eV off (root mean square), where 0.5 was allowed and predicting no change gives 1.28. The values were 1.0 eV off, and the worst, one each of TiO₂ and ZnO, 2.5 eV. Three changes of channel on silica were 0.95 eV off, against 0.57. Six conduction edges by internal photoemission were from 0.4 eV too low to 1.4 eV too high. These figures are from before hydrogen was tethered to the anions in the melt. The channel's gap, which the barrier for electrons subtracts, is unchecked, as are the density, the permittivity and the bonds.", "properties": {}}, "caveats": ["The barriers rest on the dipoles of the film's faces, which the potential and the assumed amount of hydrogen set, and the standard errors leave that out. The potential feels no long-range field, and nothing keeps a film unpolarised. So a stack's barriers are for the film's middle, between faces whose own can differ by 2 eV. An insulator that is grown on a sheet may meet it quite differently, and its screening of the sheet's gap isn't included.", "A stack has a gap if r²SCAN gives it over 0.3 eV at its one k-point. The others are averaged in, and the mean is unsound if they are the majority.", "By our own rule, a cell is partly crystallised if its cations' strongest Bragg peak is over half a perfect crystal's. Glassy ones have 0.15 to 0.4 of it, and some lie between.", "The hybrid's gaps of these glasses can miss those of real films by about 2 eV either way. Silica's is 9.9 eV against a measured 8.9 (Afanas'ev and Stesmans, 2000).", "The quick quench leaves defects in some films, such as molecules of water, or silicon with under four anions."], "against_photoemission": "This very pair wasn't compared. In the check's SiO₂ on monolayer MoS₂, the insulator's conduction edge over the channel's valence edge is 1.41 eV above one group's measured value. In the check's SiO₂ on multilayer MoS₂, the insulator's conduction edge over the channel's valence edge is 0.97 eV above one group's measured value. This design may miss by another amount.", "this_stack": {"electron_barrier_ev": 3.369, "hole_barrier_ev": 2.728, "r2scan_gap_at_one_k_point_ev": 2.12}, "mean_of_all_stacks": {"electron_barrier_ev": 2.705, "hole_barrier_ev": 3.397, "percent_with_a_gap": 100.0}, "partly_crystallised": false, "strongest_bragg_peak_of_the_cations": 0.174, "closest_pair_across_without_hydrogen": {"atoms": "S–O", "angstrom": 2.84}, "hydrogens_on_no_anion": 0, "oxygens_with_two_or_more_hydrogens": 1, "silicons_with_under_four_anions": 0, "quench_ps": 13.8, "structure_from_learned_potential": {"lattice_angstrom": [[11.0, 0.0, 0.0], [-5.5, 9.526, 0.0], [0.0, 0.0, 25.772]], "sites_fractional": [["Mo", 0.1607, 0.6755, 0.0579], ["S", 0.8285, 0.342, 0.997], ["S", 0.8274, 0.3431, 0.1178], ["Mo", 0.3288, 0.0094, 0.0585], ["S", 0.9958, 0.6771, 0.9973], ["S", 0.9936, 0.6751, 0.1179], ["Mo", 0.161, 0.1775, 0.0587], ["S", 0.8296, 0.8438, 0.997], ["S", 0.8267, 0.8416, 0.1177], ["Mo", 0.3266, 0.5092, 0.057], ["S", 0.9955, 0.1766, 0.9978], ["S", 0.9932, 0.176, 0.1186], ["Mo", 0.4939, 0.8438, 0.0565], ["S", 0.1592, 0.5087, 0.9975], ["S", 0.161, 0.5091, 0.118], ["Mo", 0.495, 0.3424, 0.0572], ["S", 0.1628, 0.0122, 0.9996], ["S", 0.1612, 0.0098, 0.1187], ["Mo", 0.6616, 0.6758, 0.0566], ["S", 0.3266, 0.3417, 0.9974], ["S", 0.3295, 0.3449, 0.118], ["Mo", 0.828, 0.0095, 0.0576], ["S", 0.4941, 0.6761, 0.9964], ["S", 0.4939, 0.6781, 0.116], ["Mo", 0.6619, 0.1765, 0.0575], ["S", 0.3253, 0.8424, 0.9974], ["S", 0.3283, 0.8423, 0.1182], ["Mo", 0.8285, 0.5087, 0.0568], ["S", 0.4944, 0.175, 0.9973], ["S", 0.4961, 0.1774, 0.1182], ["Mo", 0.9945, 0.8423, 0.0581], ["S", 0.6615, 0.5087, 0.9962], ["S", 0.6627, 0.5093, 0.1165], ["Mo", 0.9938, 0.3425, 0.0579], ["S", 0.6624, 0.0108, 0.9968], ["S", 0.6605, 0.0095, 0.1176], ["Zr", 0.8994, 0.2869, 0.6694], ["Zr", 0.9311, 0.5079, 0.5744], ["O", 0.093, 0.3935, 0.7007], ["Si", 0.0581, 0.6593, 0.6717], ["O", 0.1369, 0.6849, 0.7278], ["O", 0.0377, 0.0183, 0.356], ["O", 0.2181, 0.9274, 0.339], ["Zr", 0.8704, 0.0382, 0.7807], ["O", 0.2634, 0.3282, 0.7541], ["Si", 0.265, 0.5982, 0.4537], ["O", 0.4496, 0.2266, 0.629], ["Si", 0.3221, 0.25, 0.421], ["O", 0.3274, 0.1687, 0.8109], ["Si", 0.0549, 0.2585, 0.573], ["O", 0.8443, 0.613, 0.8645], ["Si", 0.6378, 0.2085, 0.521], ["O", 0.0001, 0.2336, 0.514], ["O", 0.0619, 0.1324, 0.8111], ["O", 0.9888, 0.7603, 0.6705], ["O", 0.8599, 0.1635, 0.7315], ["O", 0.9364, 0.1305, 0.2812], ["O", 0.3534, 0.121, 0.4222], ["O", 0.9279, 0.1349, 0.6108], ["Si", 0.7774, 0.6519, 0.3405], ["Si", 0.3062, 0.0266, 0.287], ["O", 0.5148, 0.0839, 0.8079], ["O", 0.2024, 0.6943, 0.4297], ["O", 0.4734, 0.1904, 0.7258], ["O", 0.838, 0.6195, 0.5901], ["O", 0.2956, 0.6477, 0.339], ["O", 0.777, 0.7095, 0.2834], ["Si", 0.3314, 0.7549, 0.8558], ["O", 0.5702, 0.6507, 0.5169], ["O", 0.3531, 0.5942, 0.7231], ["O", 0.4865, 0.9353, 0.3799], ["Zr", 0.3345, 0.9324, 0.4224], ["O", 0.3047, 0.6461, 0.5144], ["O", 0.9386, 0.7402, 0.3638], ["Zr", 0.6035, 0.5815, 0.4522], ["Si", 0.7726, 0.0229, 0.2793], ["O", 0.291, 0.9219, 0.2405], ["O", 0.4006, 0.9057, 0.4904], ["O", 0.7005, 0.2546, 0.6661], ["O", 0.1977, 0.2528, 0.5783], ["Si", 0.3038, 0.4984, 0.8421], ["Zr", 0.3341, 0.1746, 0.5661], ["O", 0.4238, 0.6457, 0.4307], ["Si", 0.151, 0.7857, 0.7761], ["O", 0.6589, 0.6608, 0.3758], ["Si", 0.6369, 0.1968, 0.2883], ["O", 0.3087, 0.614, 0.8838], ["O", 0.8766, 0.9038, 0.7312], ["O", 0.2775, 0.2819, 0.3659], ["O", 0.7977, 0.6206, 0.4631], ["O", 0.4764, 0.0112, 0.6579], ["O", 0.2741, 0.3457, 0.8586], ["Zr", 0.7298, 0.074, 0.4086], ["O", 0.2397, 0.1223, 0.2706], ["O", 0.1873, 0.2119, 0.4601], ["O", 0.0041, 0.4849, 0.3188], ["O", 0.7374, 0.8971, 0.237], ["O", 0.1928, 0.7432, 0.8321], ["O", 0.4507, 0.8993, 0.8826], ["O", 0.1917, 0.6302, 0.2479], ["O", 0.7112, 0.959, 0.3375], ["O", 0.7309, 0.9364, 0.5432], ["Zr", 0.9829, 0.6504, 0.4451], ["Si", 0.559, 0.9783, 0.613], ["O", 0.7067, 0.0079, 0.829], ["O", 0.4603, 0.3875, 0.4432], ["O", 0.9407, 0.1841, 0.4168], ["Si", 0.468, 0.6859, 0.7658], ["O", 0.1104, 0.8708, 0.4293], ["Zr", 0.5423, 0.8103, 0.5076], ["Zr", 0.5033, 0.7616, 0.3602], ["Si", 0.5312, 0.1788, 0.6689], ["O", 0.0978, 0.9217, 0.8856], ["Si", 0.6587, 0.7335, 0.2544], ["Si", 0.0711, 0.264, 0.4568], ["O", 0.4511, 0.8341, 0.5834], ["O", 0.6551, 0.8861, 0.4391], ["O", 0.4394, 0.8039, 0.7997], ["O", 0.6846, 0.9604, 0.6394], ["Si", 0.074, 0.9022, 0.3704], ["Zr", 0.134, 0.1998, 0.309], ["O", 0.6781, 0.0921, 0.2601], ["O", 0.6162, 0.7839, 0.7404], ["O", 0.1553, 0.4332, 0.4461], ["O", 0.7613, 0.4967, 0.3357], ["Si", 0.1706, 0.537, 0.3016], ["O", 0.6018, 0.6194, 0.2072], ["Zr", 0.2569, 0.7943, 0.5523], ["O", 0.742, 0.2552, 0.342], ["O", 0.6648, 0.1517, 0.4661], ["O", 0.0032, 0.7702, 0.789], ["Si", 0.7419, 0.7496, 0.7265], ["O", 0.7199, 0.6731, 0.6719], ["O", 0.7784, 0.3563, 0.5365], ["Si", 0.8568, 0.7176, 0.8181], ["O", 0.8776, 0.8777, 0.6103], ["Si", 0.8563, 0.7315, 0.6329], ["O", 0.5005, 0.2278, 0.5217], ["O", 0.855, 0.8573, 0.8409], ["O", 0.1485, 0.6898, 0.6186], ["O", 0.0536, 0.6482, 0.5193], ["O", 0.6811, 0.326, 0.2481], ["O", 0.528, 0.7013, 0.2902], ["O", 0.271, 0.9415, 0.7607], ["O", 0.1781, 0.3972, 0.2907], ["Si", 0.8041, 0.9697, 0.5985], ["Si", 0.2277, 0.2368, 0.8078], ["Si", 0.8596, 0.427, 0.3511], ["O", 0.2465, 0.9711, 0.5623], ["O", 0.4581, 0.5847, 0.8135], ["O", 0.6189, 0.1027, 0.5698], ["Si", 0.5502, 0.9711, 0.8305], ["O", 0.9025, 0.4636, 0.4109], ["Si", 0.2154, 0.444, 0.7405], ["O", 0.4722, 0.1245, 0.3035], ["O", 0.1858, 0.4831, 0.8], ["O", 0.7364, 0.6489, 0.7742], ["O", 0.9348, 0.4968, 0.662], ["Si", 0.395, 0.0976, 0.7752], ["O", 0.0264, 0.382, 0.5958], ["H", 0.5011, 0.5642, 0.207], ["H", 0.1168, 0.5846, 0.2232], ["H", 0.2647, 0.8243, 0.2468], ["H", 0.6684, 0.4021, 0.2596], ["H", 0.0761, 0.83, 0.8979], ["H", 0.7706, 0.5839, 0.8898], ["H", 0.1401, 0.9824, 0.9153], ["H", 0.939, 0.9065, 0.8632]]}, "structure_after_r2scan": {"lattice_angstrom": [[11.0, 0.0, 0.0], [-5.5, 9.526, 0.0], [0.0, 0.0, 25.772]], "sites_fractional": [["Mo", 0.1674, 0.6849, 0.0574], ["S", 0.8344, 0.3505, 0.9962], ["S", 0.8337, 0.3519, 0.1177], ["Mo", 0.3348, 0.0184, 0.0581], ["S", 0.0022, 0.6866, 0.9965], ["S", 0.9999, 0.6837, 0.1178], ["Mo", 0.1676, 0.1864, 0.0584], ["S", 0.8353, 0.8524, 0.9965], ["S", 0.8325, 0.8497, 0.1179], ["Mo", 0.3342, 0.5188, 0.0567], ["S", 0.0013, 0.1846, 0.9971], ["S", 0.9994, 0.1845, 0.1187], ["Mo", 0.5005, 0.8523, 0.0561], ["S", 0.1659, 0.5173, 0.997], ["S", 0.1675, 0.5179, 0.1178], ["Mo", 0.5009, 0.3511, 0.0568], ["S", 0.1689, 0.0211, 0.9989], ["S", 0.1675, 0.0183, 0.1189], ["Mo", 0.6675, 0.6847, 0.0563], ["S", 0.3332, 0.351, 0.9968], ["S", 0.3363, 0.354, 0.1181], ["Mo", 0.834, 0.0178, 0.0574], ["S", 0.5006, 0.6851, 0.9957], ["S", 0.5008, 0.6871, 0.1161], ["Mo", 0.6676, 0.185, 0.0571], ["S", 0.332, 0.8515, 0.9967], ["S", 0.335, 0.851, 0.118], ["Mo", 0.8347, 0.5178, 0.0562], ["S", 0.5002, 0.1837, 0.9966], ["S", 0.5018, 0.1857, 0.1182], ["Mo", 0.0006, 0.8517, 0.0577], ["S", 0.6672, 0.5175, 0.9956], ["S", 0.6692, 0.5177, 0.1162], ["Mo", 0.0, 0.3508, 0.0575], ["S", 0.6688, 0.0192, 0.9963], ["S", 0.6665, 0.0178, 0.1176], ["Zr", 0.8977, 0.2847, 0.6691], ["Zr", 0.9291, 0.5063, 0.5745], ["O", 0.0909, 0.3939, 0.7006], ["Si", 0.0557, 0.6575, 0.672], ["O", 0.1324, 0.6827, 0.7285], ["O", 0.0394, 0.0182, 0.3569], ["O", 0.2201, 0.9262, 0.3397], ["Zr", 0.8674, 0.0343, 0.7806], ["O", 0.2574, 0.3248, 0.7545], ["Si", 0.2664, 0.5969, 0.4531], ["O", 0.4484, 0.2222, 0.6287], ["Si", 0.3233, 0.2497, 0.421], ["O", 0.3249, 0.1688, 0.8113], ["Si", 0.0548, 0.2588, 0.5726], ["O", 0.8278, 0.6019, 0.8634], ["Si", 0.6373, 0.2044, 0.5216], ["O", 0.001, 0.2342, 0.5135], ["O", 0.0577, 0.1274, 0.8121], ["O", 0.9841, 0.7566, 0.6708], ["O", 0.8608, 0.1609, 0.7308], ["O", 0.9372, 0.1278, 0.2812], ["O", 0.3557, 0.1214, 0.4223], ["O", 0.9268, 0.1353, 0.6103], ["Si", 0.7797, 0.6503, 0.3402], ["Si", 0.3085, 0.0253, 0.2877], ["O", 0.5065, 0.0783, 0.8081], ["O", 0.2039, 0.694, 0.43], ["O", 0.4694, 0.1866, 0.7259], ["O", 0.8368, 0.6192, 0.5894], ["O", 0.2946, 0.6469, 0.3393], ["O", 0.7786, 0.7076, 0.2832], ["Si", 0.3289, 0.754, 0.8564], ["O", 0.5714, 0.6524, 0.516], ["O", 0.3516, 0.5919, 0.7232], ["O", 0.4883, 0.9344, 0.3803], ["Zr", 0.3361, 0.9325, 0.4224], ["O", 0.3058, 0.6441, 0.5139], ["O", 0.9413, 0.7389, 0.3635], ["Zr", 0.6058, 0.5815, 0.452], ["Si", 0.7731, 0.0201, 0.2793], ["O", 0.2962, 0.9204, 0.2418], ["O", 0.4004, 0.9038, 0.4906], ["O", 0.6985, 0.252, 0.6666], ["O", 0.1961, 0.2504, 0.5783], ["Si", 0.2997, 0.497, 0.8425], ["Zr", 0.3336, 0.1717, 0.5659], ["O", 0.4247, 0.6445, 0.4297], ["Si", 0.145, 0.7832, 0.7768], ["O", 0.6618, 0.6595, 0.3758], ["Si", 0.6379, 0.1949, 0.2888], ["O", 0.3048, 0.6124, 0.884], ["O", 0.874, 0.9009, 0.7306], ["O", 0.2816, 0.2825, 0.3655], ["O", 0.7998, 0.6198, 0.4636], ["O", 0.4761, 0.0075, 0.6589], ["O", 0.2685, 0.344, 0.8589], ["Zr", 0.7292, 0.0712, 0.4082], ["O", 0.2409, 0.1201, 0.2711], ["O", 0.1863, 0.2094, 0.4592], ["O", 0.0038, 0.4811, 0.319], ["O", 0.7366, 0.894, 0.2374], ["O", 0.1916, 0.7436, 0.8324], ["O", 0.4497, 0.8975, 0.8829], ["O", 0.1909, 0.6283, 0.2483], ["O", 0.7113, 0.9552, 0.3375], ["O", 0.7319, 0.9373, 0.543], ["Zr", 0.9847, 0.6501, 0.445], ["Si", 0.5577, 0.9748, 0.6135], ["O", 0.7041, 0.0086, 0.8281], ["O", 0.4597, 0.387, 0.4447], ["O", 0.9408, 0.1837, 0.4161], ["Si", 0.4656, 0.6843, 0.7662], ["O", 0.1117, 0.871, 0.4297], ["Zr", 0.5435, 0.8116, 0.5073], ["Zr", 0.5029, 0.7593, 0.3595], ["Si", 0.529, 0.1749, 0.6694], ["O", 0.0769, 0.9086, 0.8882], ["Si", 0.6592, 0.7304, 0.2544], ["Si", 0.0714, 0.263, 0.4561], ["O", 0.4504, 0.831, 0.5836], ["O", 0.6565, 0.8841, 0.4388], ["O", 0.4364, 0.8018, 0.7999], ["O", 0.6845, 0.9578, 0.6396], ["Si", 0.0756, 0.9016, 0.3706], ["Zr", 0.1357, 0.1987, 0.3092], ["O", 0.6785, 0.0897, 0.2607], ["O", 0.6143, 0.7831, 0.7411], ["O", 0.1568, 0.432, 0.4451], ["O", 0.7626, 0.4947, 0.3361], ["Si", 0.1704, 0.5352, 0.3017], ["O", 0.6021, 0.6166, 0.2073], ["Zr", 0.2563, 0.7901, 0.5523], ["O", 0.7424, 0.2527, 0.3428], ["O", 0.6649, 0.1471, 0.467], ["O", 0.9958, 0.763, 0.7906], ["Si", 0.7383, 0.7476, 0.7253], ["O", 0.7157, 0.6747, 0.6698], ["O", 0.7778, 0.3524, 0.5371], ["Si", 0.8464, 0.7089, 0.8172], ["O", 0.8806, 0.8797, 0.61], ["Si", 0.8544, 0.7309, 0.6322], ["O", 0.5001, 0.2238, 0.5217], ["O", 0.8408, 0.8477, 0.8394], ["O", 0.1475, 0.6896, 0.6192], ["O", 0.0534, 0.6448, 0.5194], ["O", 0.6843, 0.3238, 0.2485], ["O", 0.5283, 0.6965, 0.2905], ["O", 0.2613, 0.9402, 0.7607], ["O", 0.1796, 0.396, 0.291], ["Si", 0.8044, 0.9694, 0.5984], ["Si", 0.2231, 0.2345, 0.8084], ["Si", 0.8603, 0.4247, 0.3516], ["O", 0.2481, 0.9683, 0.5623], ["O", 0.4544, 0.5827, 0.814], ["O", 0.6175, 0.0995, 0.5705], ["Si", 0.5473, 0.9695, 0.8307], ["O", 0.9042, 0.4627, 0.4114], ["Si", 0.2124, 0.4427, 0.7407], ["O", 0.4739, 0.124, 0.3047], ["O", 0.1829, 0.4826, 0.7999], ["O", 0.7312, 0.6425, 0.7714], ["O", 0.9324, 0.495, 0.6616], ["Si", 0.3889, 0.0946, 0.7753], ["O", 0.0275, 0.3824, 0.5959], ["H", 0.5011, 0.5622, 0.2069], ["H", 0.1173, 0.5824, 0.223], ["H", 0.2645, 0.8212, 0.2475], ["H", 0.6693, 0.3996, 0.2582], ["H", 0.0543, 0.8188, 0.9031], ["H", 0.7508, 0.5694, 0.8875], ["H", 0.1218, 0.974, 0.9166], ["H", 0.9199, 0.8944, 0.8641]]}, "definitions": "The barrier for holes is the channel's valence edge less the insulator's, and that for electrons is the insulator's conduction edge less the channel's. By our own rule, the glass's valence edge passes over one filled level for every 20 anions, which in oxides usually puts it 0.2 to 0.7 eV under the highest, and with nitrogen can put it further. Its conduction edge passes over up to as many empty levels that are spread over fewer than ten atoms.", "run_times": ["r²SCAN and HSE06 on the channel in our DFT code, 2 runs (3 to 12 atoms): 8 to 30 s each on 16 vCPUs (AMD EPYC, Intel Xeon).", "melt, quench and vibrations of the glass with PET-MAD, 6 runs (111 atoms): 1,100 to 2,789 s each on 4 vCPUs (AMD EPYC, Intel Xeon).", "r²SCAN relaxation of the glass in our DFT code, 6 runs (111 atoms): 137 to 367 s each on 16 vCPUs (AMD EPYC, Intel Xeon).", "levels of the glass in our DFT code, once with HSE06 and twice with dielectric-dependent PBE0, 6 runs (111 atoms): 236 to 490 s each on 16 vCPUs (AMD EPYC, Intel Xeon).", "melt and quench of the film with PET-MAD, 16 runs (132 atoms): 725 to 1,643 s each on 4 vCPUs (AMD EPYC, Intel Xeon).", "relaxation of the sheet on the film with PET-MAD and D3, 16 runs (168 atoms): 582 to 965 s each on 4 vCPUs (AMD EPYC).", "r²SCAN+rVV10 relaxation of the stack in our DFT code, 16 runs (168 atoms): 53 to 144 s each on 16 vCPUs (AMD EPYC, Intel Xeon)."]}